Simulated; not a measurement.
{"formula": "Rb2CdCl4", "space_group": "I4/mmm", "property": "lattice thermal conductivity", "of": {"temperature_K": 300}, "method": {"name": "harmonic phonons by finite displacements in r²SCAN+rVV10", "program": "Our DFT code for the forces and phonopy 4.13 for the interpolation, with our own scripts for the force constants and sums", "known_error": "In our tests of r²SCAN, 11 of 136 crystals with a measured structure had an imaginary mode, and in 7 crystals whose lowest mode was at 20i to 73i cm⁻¹, VASP's lay within 9 cm⁻¹ of it."}, "notes": ["Wavevectors q are in the reciprocal axes of the conventional cell.", "The remaining notes are on the crystal's structure and ground state.", "The gap of a halide in r²SCAN+rVV10 is typically 25 to 35% too narrow, by our tests."], "caution": "The crystal's structure or ground state is in some doubt; see the notes after the results.", "values": {"conductivity_W_per_m_K": null}, "structure": {"cell": {"a": 5.17, "c": 16.116}, "sites": [["Rb", "4e", 0, 0, 0.3605], ["Cd", "2a", 0, 0, 0], ["Cl", "4c", 0, 0.5, 0], ["Cl", "4e", 0, 0, 0.1613]], "relaxed_in": "r²SCAN+rVV10", "starting_structure": "a calculated one from the Materials Project"}, "ground_state": {"method": "r²SCAN+rVV10", "program": "our DFT code", "energy_above_hull_meV_per_atom": 16, "magnetic_order": "none"}, "notes_on_the_results": {"notes": ["No conductivity was calculated, since the Boltzmann equation needs every phonon to be real.", "There are imaginary modes at 1 of the 4 wavevectors that were calculated. The lowest calculated mode is 25i cm⁻¹ at q = (1/2, 1/2, 0). It has 70% of its kinetic energy on Cl and 30% on Rb. Cl moves furthest. So the crystal would distort at 0 K, unless zero-point motion prevents it. Heat can make such a structure stable, which harmonic phonons can't show.", "The remaining notes are on the crystal's structure and ground state.", "Learned potentials relaxed some other structures of this formula and put them higher, and DFT didn't calculate them, so one may still be lower."]}, "run_times": {"this_property": ["Our DFT code, r²SCAN+rVV10 single point, 9 runs (7 atoms, 72 k-points): 9 to 17 s each on 4 vCPUs (AMD EPYC), summing to 2.3 min.", "Our DFT code, r²SCAN+rVV10 single point, 16 runs (14 atoms, 36 k-points): 8 to 12 s each on 16 vCPUs (AMD EPYC), summing to 2.5 min.", "Our DFT code, r²SCAN DFPT permittivity and Born charges with their ground state (7 atoms, 75 k-points, further k-points of its own for the field's response): 25 s on 4 vCPUs (AMD EPYC).", "phonopy, phonon spectrum and thermal properties from given force constants (7 atoms): 2 s on 4 vCPUs (Intel Xeon).", "phonopy, phonon density of states from given force constants (7 atoms): 1 s on 4 vCPUs (Intel Xeon).", "Together these used 51 vCPU-minutes."]}}